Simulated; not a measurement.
{"formula": "Sc2InSn3", "space_group": "I4_1/amd", "property": "orbital make-up of the electronic states", "method": {"name": "r²SCAN, with Löwdin's projections of the states", "program": "our DFT code", "known_error": "In our tests on 61 crystals, our DFT code and VASP agreed within 0.05 eV on a centre and 1 point on a share nine times in ten, but another choice of orbitals often changes a share by 10 to 60% of itself, and typically moves a centre by 0.1 eV, or by 0.3 for an early metal's d and 0.7 for a metal's p."}, "notes": ["Our DFT code projects the states on free atoms' orbitals, made orthogonal by Löwdin's method, and our own script averages over energy, so counts and shares are approximate.", "A shell's centre is the mean energy of the middle 80% of its filled states, over all its element's atoms, and its marks are the means around their 10% and 90% points. Its count includes its share of the bonds, so a formally empty shell has one too.", "Energies are from the Fermi level, and states are counted down to −17 eV. A shell may have gaps between its marks, so its centre is a mean and needn't be a level. Weight in a distant band can pull a mark far out, and the centre too.", "Densities of states are of both spins, and are converged to about 5%, except beside narrow peaks and in dips. Those at the Fermi level are averaged over about 0.1 eV, so beside a steep edge they take in its tail.", "The rest of the states lies in shells that aren't named, such as most elements' outer s, or in no orbital, as between the atoms. Most metals' empty p shells aren't projected on, so their neighbours' counts and shares take in part of that weight.", "The d shell of Sc is wide enough to take in part of the neighbours' states, so its weight in the filled states and at the Fermi level can be too high.", "These states are calculated without spin–orbit coupling, which would split In 5p and Sn 5p."], "values": {"filled_shells": {"Sc 3d": {"electrons_per_atom": 2.0, "centre_eV": -1.57, "lower_mark_eV": -5.5, "upper_mark_eV": -0.3}, "In 5s": {"electrons_per_atom": 1.2, "centre_eV": -5.51, "lower_mark_eV": -9.4, "upper_mark_eV": -1.7}, "In 5p": {"electrons_per_atom": 2.1, "centre_eV": -3.66, "lower_mark_eV": -8.9, "upper_mark_eV": -0.7}, "Sn 5s": {"electrons_per_atom": 1.4, "centre_eV": -7.25, "lower_mark_eV": -9.7, "upper_mark_eV": -2.8}, "Sn 5p": {"electrons_per_atom": 2.8, "centre_eV": -2.84, "lower_mark_eV": -7.0, "upper_mark_eV": -0.7}}, "states_at_the_fermi_level_per_eV_per_atom": 0.41, "mean_states_per_eV_per_atom_in_ranges_from_the_fermi_level": {"−1.5 to 0 eV": 0.59, "−0.3 to 0 eV": 0.45, "0 to 0.3 eV": 0.38, "0 to 1.5 eV": 0.46}, "shares_at_the_fermi_level_percent": {"Sc 3d": 52, "Sn 5p": 29, "In 5p": 9, "Sn 5s": 3, "In 5s": 3, "the rest": 3}, "states_at_the_fermi_level_per_eV_per_atom_of_its_element": {"Sc 3d": 0.65, "In 5s": 0.068, "In 5p": 0.23, "Sn 5s": 0.029, "Sn 5p": 0.24}}, "structure": {"origin_choice": 2, "cell": {"a": 4.231, "c": 31.146}, "sites": [["Sc", "8e", 0, 0.25, 0.2036], ["In", "4a", 0, 0.75, 0.125], ["Sn", "4b", 0, 0.25, 0.375], ["Sn", "8e", 0, 0.25, 0.0343]], "relaxed_in": "r²SCAN", "starting_structure": "a calculated one, made by putting other elements into a structure from the Materials Project or the Crystallography Open Database and relaxing it with the learned potential PET-OMat"}, "ground_state": {"method": "r²SCAN", "program": "our DFT code", "energy_above_hull_meV_per_atom": 0, "magnetic_order": "none"}, "notes_on_the_results": {"notes": ["Within 1.5 eV of the Fermi level the density of states, per eV and atom and averaged over about 0.1 eV, is highest (0.82) at the upper end of that range. Within 1.5 eV of the Fermi level it is lowest (0.37) at +0.20 eV."]}, "run_times": {"this_property": ["Our DFT code, r²SCAN single point with density of states (12 atoms, 9×9×9 k-mesh, 16×16×16 k-mesh for the density of states): 56 s on 16 vCPUs (AMD EPYC)."]}}